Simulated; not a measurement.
{"formula": "RbCa2PuCl8", "space_group": "P2/m", "property": "orbital make-up of the electronic states", "method": {"name": "r²SCAN+U (U = 1 eV on Pu), with Löwdin's projections of the states", "program": "dft", "known_error": "We haven't tested it with a U on an f shell, and without a U another choice of orbitals often changes a share by 10 to 60% of itself, and typically moves a centre by 0.1 eV, or by 0.3 for an early metal's d and 0.7 for a metal's p."}, "notes": ["The DFT code projects the states on free atoms' orbitals, made orthogonal by Löwdin's method, and our own script averages over energy, so counts and shares are approximate.", "A shell's centre is the mean energy of the middle 80% of its filled states, over all its element's atoms, and its marks are the means around their 10% and 90% points. Its count includes its share of the bonds, so a formally empty shell has one too.", "Energies are from the valence-band top, and states are counted down to −12 eV, or −17 for Rb 4p, Pu 6d and Cl 3p. A shell may have gaps between its marks, so its centre is a mean and needn't be a level. Weight in a distant band can pull a mark far out, and the centre too.", "The U lowers the filled states of the shell that it acts on and raises the empty ones, so these figures depend on its size.", "In reality the 5f states of Pu are much changed by spin–orbit coupling and by correlation, which are left out, so their figures are only a rough guide.", "The shares of the highest filled and the lowest empty state are means over any states that are degenerate with them. Those within 0.3 eV can differ, since a flatter band nearby can outweigh that state.", "The rest of the states lies in shells that aren't named, such as most elements' outer s, or in no orbital, as between the atoms. Most metals' empty p shells aren't projected on, so their neighbours' counts and shares take in part of that weight.", "The empty d shell of Ca is projected on for the shares, and not for the counts.", "The d shells of Ca and Pu are wide enough to take in part of the neighbours' states, so their weight in the filled states can be too high.", "These states are calculated without spin–orbit coupling, which would split Rb 4p.", "The remaining notes are on the crystal's structure and ground state.", "With spin–orbit coupling a gap in r²SCAN+U is usually too narrow, so it needn't be nearer the real one than the gap without.", "r²SCAN+U can choose the wrong magnetic order, or give one to a crystal that really has none."], "caution": "The crystal's structure or ground state is in some doubt; see the notes after the results.", "values": {"filled_shells": {"Rb 4p": {"electrons_per_atom": 6.0, "centre_eV": -9.4, "lower_mark_eV": -9.5, "upper_mark_eV": -9.3}, "Pu 6d": {"electrons_per_atom": 1.7, "centre_eV": null, "lower_mark_eV": null, "upper_mark_eV": -2.5}, "Pu 5f": {"electrons_per_atom": 5.2, "centre_eV": -0.68, "lower_mark_eV": -2.4, "upper_mark_eV": 0.0}, "Cl 3p": {"electrons_per_atom": 5.6, "centre_eV": -2.54, "lower_mark_eV": -3.6, "upper_mark_eV": -1.7}}, "shares_within_0.3_eV_of_the_valence_band_top_percent": {"Pu 5f": 94, "Cl 3p": 5, "the rest": 1}, "shares_within_0.3_eV_of_the_conduction_band_bottom_percent": {"Pu 5f": 92, "Cl 3p": 5, "the rest": 2}, "shares_of_the_highest_filled_state_percent": {"Pu 5f": 95, "Cl 3p": 5, "the rest": 1}, "shares_of_the_lowest_empty_state_percent": {"Pu 5f": 94, "Cl 3p": 4, "Ca 3d": 1, "the rest": 2}, "other_spins_edge_below_the_valence_band_top_eV": 1.25, "other_spins_edge_above_the_conduction_band_bottom_eV": 1.65, "top_and_bottom_have_opposite_spins": false}, "structure": {"cell": {"a": 6.49, "b": 8.687, "c": 6.636, "beta": 90.59}, "sites": [["Rb", "1a", 0, 0, 0], ["Ca", "2l", 0.5, 0.246, 0.5], ["Pu", "1b", 0, 0.5, 0], ["Cl", "2m", 0.2744, 0, 0.6194], ["Cl", "2n", 0.2671, 0.5, 0.6654], ["Cl", "4o", 0.2536, 0.2857, 0.1654]], "relaxed_in": "r²SCAN+U (U = 1 eV on Pu)", "starting_structure": "a calculated one from the Alexandria database"}, "ground_state": {"method": "r²SCAN+U", "program": "dft", "energy_above_hull_meV_per_atom": 62, "magnetic_order": "ferromagnetic", "kind_of_order_is_decided_in_this_method": false}, "notes_on_the_results": {"notes": ["Part of Pu 6d lies far down, among the s bands, which pull its lower mark down to −14.9 eV, and can pull its centre too, which comes out at −5.88 eV, so neither is given as a value.", "The highest energy at which Rb 4p holds most of the states is −9.32 eV, and the next band begins 5.05 eV above that.", "The remaining notes are on the crystal's structure and ground state.", "The ground state's moments on plutonium are the spins alone, without the orbital moments that spin–orbit coupling brings. The real moments on plutonium, and their order, may be quite different, or they may vanish.", "The magnetic order is undecided, since the lowest states are too close to rank with confidence.", "The electrons with a U may settle in several states, and this is the lowest that a search found in this cell."]}, "run_times": {"this_property": ["r²SCAN+U single point with density of states, 2 runs (12 atoms, 48 k-points, 567-point k-mesh for the density of states, spin-polarised): 72 to 75 s each on 16 vCPUs (Intel Xeon).", "Of these, the runs added for the analysis of the shells (methods run: r²SCAN+U) used 19 vCPU-minutes.", "Of these, the runs added for the analysis of the band edges (methods run: r²SCAN+U) used 20 vCPU-minutes.", "A calculation may also rest on runs that weren't added for it."]}}